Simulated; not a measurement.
{"formula": "CaAg6Al4", "space_group": "P-6m2", "property": "orbital make-up of the electronic states", "method": {"name": "r²SCAN, with Löwdin's projections of the states", "program": "our DFT code", "known_error": "In our tests on 61 crystals, our DFT code and VASP agreed within 0.05 eV on a centre and 1 point on a share nine times in ten, but another choice of orbitals often changes a share by 10 to 60% of itself, and typically moves a centre by 0.1 eV, or by 0.3 for an early metal's d and 0.7 for a metal's p."}, "notes": ["Our DFT code projects the states on free atoms' orbitals, made orthogonal by Löwdin's method, and our own script averages over energy, so counts and shares are approximate.", "A shell's centre is the mean energy of the middle 80% of its filled states, over all its element's atoms, and its marks are the means around their 10% and 90% points. Its count includes its share of the bonds, so a formally empty shell has one too.", "Energies are from the Fermi level, and states are counted down to −12 eV, or −17 for Al 3p. A shell may have gaps between its marks, so its centre is a mean and needn't be a level. Weight in a distant band can pull a mark far out, and the centre too.", "Densities of states are of both spins, and are converged to about 5%, except beside narrow peaks and in dips. Those at the Fermi level are averaged over about 0.1 eV, so beside a steep edge they take in its tail.", "The rest of the states lies in shells that aren't named, such as most elements' outer s, or in no orbital, as between the atoms. Most metals' empty p shells aren't projected on, so their neighbours' counts and shares take in part of that weight.", "The empty d shell of Ca is projected on for the shares, and not for the counts.", "The d shell of Ca is wide enough to take in part of the neighbours' states, so its weight at the Fermi level can be too high."], "values": {"filled_shells": {"Ag 4d": {"electrons_per_atom": 9.8, "centre_eV": -5.57, "lower_mark_eV": -6.6, "upper_mark_eV": -4.5}, "Al 3p": {"electrons_per_atom": 2.6, "centre_eV": -3.2, "lower_mark_eV": -6.9, "upper_mark_eV": -0.5}}, "states_at_the_fermi_level_per_eV_per_atom": 0.35, "mean_states_per_eV_per_atom_in_ranges_from_the_fermi_level": {"−1.5 to 0 eV": 0.34, "−0.3 to 0 eV": 0.35, "0 to 0.3 eV": 0.38, "0 to 1.5 eV": 0.29}, "shares_at_the_fermi_level_percent": {"Al 3p": 51, "Ca 3d": 14, "Ag 4d": 10, "the rest": 25}, "states_at_the_fermi_level_per_eV_per_atom_of_its_element": {"Ca 3d": 0.55, "Ag 4d": 0.066, "Al 3p": 0.5}}, "structure": {"cell": {"a": 7.396, "c": 4.317}, "sites": [["Ca", "1a", 0, 0, 0], ["Ag", "3j", 0.5351, 0.4649, 0], ["Ag", "3k", 0.2023, 0.7977, 0.5], ["Al", "1c", "1/3", "2/3", 0], ["Al", "3k", 0.7977, 0.2023, 0.5]], "relaxed_in": "r²SCAN", "starting_structure": "a calculated one from the Alexandria database"}, "ground_state": {"method": "r²SCAN", "program": "our DFT code", "energy_above_hull_meV_per_atom": 78, "magnetic_order": "none"}, "repeats": [{"of": "the analysis of the shells", "report": ["Our own script projected VASP's r²SCAN states of our DFT code's structure on free atoms' orbitals, made orthogonal by Löwdin's method, so counts and shares are approximate.", "Filled states per atom, of the shells that this analysis covers, with their centre, and in brackets their mean energies around the 10% and the 90% mark: Ag 4d, 9.8 electrons at −5.57 eV (−6.62 to −4.51); Al 3p, 2.6 electrons at −3.21 eV (−6.88 to −0.50).", "Energies are from the Fermi level, and states are counted down to −12 eV, or −17 for Al 3p. A shell may have gaps between its marks, and a little weight in a distant band can pull either one far out."]}, {"of": "the analysis of the Fermi level", "report": ["Our own script projected VASP's r²SCAN states of our DFT code's structure on free atoms' orbitals, made orthogonal by Löwdin's method, so counts and shares are approximate.", "States at the Fermi level, per eV and per atom of each element: Ca 3d 0.572, Ag 4d 0.069 and Al 3p 0.520. So the states there are 14% Ca 3d, 10% Ag 4d, 52% Al 3p and 24% in other orbitals. The d shell of Ca is wide enough to take in part of its neighbours' states, so its share can be too high.", "All the states, of both spins, per eV and atom: 0.367 at the Fermi level. Below it they average 0.351 over 0.3 eV and 0.343 over 1.5 eV, and above it 0.376 and 0.287.", "Within 1.5 eV of the Fermi level, and averaged over about 0.1 eV, that density is highest (0.40) at −0.70 eV. It is lowest (0.21) at +0.95 eV."]}], "notes_on_the_results": {"notes": ["Within 1.5 eV of the Fermi level the density of states, per eV and atom and averaged over about 0.1 eV, is highest (0.40) at −0.70 eV. Within 1.5 eV of the Fermi level it is lowest (0.21) at +0.95 eV."]}, "run_times": {"this_property": ["Our DFT code, r²SCAN single point with density of states, 2 runs (11 atoms, 288 k-points, 1,500-point k-mesh for the density of states): 28 to 32 s each on 16 vCPUs (Intel Xeon).", "Of these, the runs added for the analysis of the shells (methods run: r²SCAN) used 7.5 vCPU-minutes.", "Of these, the runs added for the analysis of the Fermi level (methods run: r²SCAN) used 8.5 vCPU-minutes.", "A calculation may also rest on runs that weren't added for it."]}}